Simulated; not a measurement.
{"material": "amorphous SiO₂/largely crystalline HfO₂ with an oxide layer of 50% Gd and 50% Sc, at 3.6×10¹⁴ cations/cm²", "family": "thinner and thicker dipole layers between amorphous silica and largely crystalline hafnia", "design": {"dopant": "Gd", "codopant": "Sc", "share": 50, "cations": 4}, "added_cations_1e14_per_cm2": {"Gd": 1.81, "Sc": 1.81}, "method": "Learned potentials made this structure. NEP89 quenched the two films, and PET-MAD relaxed them, and then, with every mass set to 25 u, melted the middle of the stack at 5000 K, held it at 3200 K for 4.5 ps, cooled it to 1400 K in 9 ps and then to 100 K, and relaxed it. r²SCAN in VASP at 420 eV (PAW, Γ point, dipole correction) then relaxed it for up to 12 steps, towards 0.12 eV/Å. Atoms tagged 0 stayed where the potentials put them, and those tagged 2 moved as one body. A threshold shift is the vacuum step of a blank, which is the same stack with a layer of HfO₂, less this stack's. The learned potential is poor for open 4f shells, so it melted Y in place of Gd, and only the DFT relaxation tells the two apart. There Gd is trivalent, with its 4f electrons held in the core, so their levels are left out of the gap. Our DFT code has no PAW file of Eu, Gd or Yb with 4f in the core, so VASP calculated these cells. The undoped ones are our DFT code's. The blank's layer has as many cations as this one. What HSE06 adds to the blank is taken from a blank with eight. No cell was tested for whether bonds still join the silica to the hafnia.", "check_against_measurements": "At this dose the method failed its check. With La, Al and Y, mean shifts from the blank were 0.165 V off, where predicting no shift gives 0.166, though the three came out in the measured order. From the stack with no layer, which wasn't the check's zero, they were 0.05 V off. The measured values were interpolated or scaled from other doses, and the other elements and quantities are unchecked at this one. Measured with Gd alone, in other stacks: about −0.35 V from a cap of unknown dose, though +0.11 V without the gate's silicon overlayer (Caraveo-Frescas et al., Applied Physics Letters, 2012). Measured with Sc alone, in other stacks: −0.05 V for a whole film of its oxide, with fixed charge taken out (Adachi et al., ECS Transactions 11(4), 157, 2007).", "limits": "There is no silicon channel, gate metal or fixed charge, and the layer was put at the interface by hand. The potentials have no explicit long-range electrostatics. PET-MAD's energies favour large dipoles more than r²SCAN's do, so it probably exaggerates differences between layers. The slab's free faces can set its gap. The melt's height is fixed by an assumed volume for each oxide, which the added thickness mostly repeats.", "note": "This is one small glass. Its step scatters from glass to glass by 0.6 to 1.2 V, depending on the layer, so only the mean of many is a prediction. A state's shares are of its weight inside VASP's PAW spheres, and another division would give other shares.", "zero_of_the_shifts": "The blank only adds HfO₂ to HfO₂, which should shift nothing, yet its vacuum step lies 0.21 ± 0.05 V from that of the stack with no layer, for an unknown cause. So the zero of these shifts is unsure by about that much, and those from the blank were mostly more negative than the measured ones. This layer's mean shift is negative from the blank and positive from the stack with no layer, so the calculation doesn't show which way it moves a threshold.", "threshold_shift_of_all_cells_V": {"mean": -0.132, "standard_error": 0.083, "cells": 128, "mean_from_the_stack_with_no_layer": 0.081}, "r2SCAN": {"vacuum_step_hafnia_less_silica_eV": -0.118, "slab_gap_eV": 4.324, "highest_filled_state_shares": {"O": 0.95, "Si": 0.0, "Hf": 0.05, "Sc": 0.0, "Gd": 0.0}, "lowest_empty_state_shares": {"O": 0.38, "Si": 0.2, "Hf": 0.19, "Sc": 0.1, "Gd": 0.13}, "threshold_shift_V": -1.549, "largest_force_left_eV_per_angstrom": 0.249, "dopants": {"Gd": {"effective_coordination_number": 5.29, "oxygen_bond_angstrom": 2.308, "share_of_its_oxygens_on_Si": 0.45, "share_of_its_oxygens_on_Hf": 0.64}, "Sc": {"effective_coordination_number": 4.26, "oxygen_bond_angstrom": 2.03, "share_of_its_oxygens_on_Si": 0.5, "share_of_its_oxygens_on_Hf": 0.5}}, "Si_O_Si_bridges": 46, "oxygens_on_one_Si": 5, "O_O_bonds": 0}, "structure_from_the_learned_potentials": {"cell_angstrom": [10.5, 10.5, 28.0], "elements": "O O O Si O O Si O O Si Si Si O O Si Si O Si O Si O Si Si Si O O Si O Si O O O Si Si O O Si O O Si O O Si O O O O O O O O O O Si O Si Si O O Si O O O O O O O O Si O O O O O O O Hf Hf Hf Hf Hf Hf O Hf O Hf O O O O Hf O Hf O O O Hf O O Hf O O O O O O Hf Hf O O O O Hf Hf O O O O O O O O O O Hf O O O O O Hf Hf Hf Hf O Hf O Hf O O O O O Hf O Sc O O Sc Gd O O Gd O", "tags": "1001000010000011101111011111001000101000010000101111001100011000011101012112222121111112122211222211221111112121212121112122212122112222121212211111111111", "positions_angstrom": [[9.321, 1.264, 13.687], [1.394, 6.51, 7.611], [8.62, 4.161, 5.354], [1.122, 7.096, 11.294], [8.257, 10.079, 8.893], [5.277, 7.773, 5.825], [3.845, 8.242, 6.393], [9.301, 0.424, 6.792], [5.242, 8.269, 10.34], [4.896, 7.31, 9.104], [1.675, 0.043, 8.979], [8.517, 4.153, 8.482], [9.757, 8.275, 7.525], [2.667, 0.768, 7.942], [8.274, 10.036, 10.57], [6.714, 2.204, 11.32], [5.336, 1.947, 12.223], [6.628, 7.547, 6.679], [4.246, 5.949, 9.705], [2.315, 0.238, 12.102], [3.976, 2.043, 10.009], [6.314, 7.794, 11.48], [4.367, 3.67, 6.396], [3.665, 8.173, 12.554], [9.638, 10.201, 11.436], [8.897, 5.406, 12.611], [7.87, 5.015, 11.485], [0.389, 7.227, 12.713], [2.022, 5.938, 6.228], [6.277, 7.185, 8.246], [7.665, 8.641, 11.196], [3.202, 4.806, 6.262], [3.911, 0.792, 6.932], [8.727, 9.536, 7.443], [6.425, 2.7, 9.805], [3.847, 7.892, 7.997], [9.923, 10.4, 13.077], [3.892, 2.138, 5.974], [4.679, 3.568, 7.986], [0.535, 7.675, 8.332], [0.061, 2.708, 6.522], [7.406, 3.478, 12.039], [7.195, 4.681, 6.024], [7.486, 8.92, 6.612], [1.434, 8.998, 8.575], [0.747, 5.16, 5.512], [5.476, 8.338, 12.788], [3.81, 9.864, 6.151], [0.22, 7.288, 9.914], [7.37, 0.759, 11.165], [4.472, 7.275, 16.659], [2.739, 1.809, 12.375], [7.202, 4.192, 7.562], [10.064, 4.243, 6.173], [6.716, 6.216, 11.432], [3.504, 5.568, 11.115], [5.148, 2.332, 8.914], [7.341, 6.294, 5.963], [0.371, 0.977, 8.778], [3.911, 2.514, 11.544], [2.041, 0.156, 10.53], [2.702, 7.331, 5.639], [9.688, 4.899, 7.625], [8.979, 2.593, 8.598], [5.714, 4.137, 5.546], [1.895, 5.663, 11.006], [3.929, 4.096, 11.611], [8.35, 4.813, 9.944], [9.943, 1.676, 7.647], [4.041, 6.539, 12.268], [5.21, 1.019, 7.928], [2.376, 8.183, 11.468], [10.043, 0.874, 22.646], [1.099, 10.36, 13.106], [1.159, 9.567, 16.773], [1.294, 3.268, 20.63], [3.046, 4.685, 21.112], [1.293, 2.022, 22.218], [8.299, 7.267, 22.221], [10.231, 5.603, 17.03], [6.545, 4.686, 21.111], [8.293, 3.171, 18.383], [3.242, 2.018, 18.332], [8.169, 8.322, 18.58], [6.554, 7.285, 18.339], [2.889, 0.443, 17.124], [6.405, 1.624, 15.125], [8.305, 8.516, 20.639], [3.019, 4.462, 19.029], [1.295, 5.795, 20.831], [10.046, 9.931, 21.124], [1.297, 8.517, 20.638], [1.309, 3.05, 18.492], [8.739, 4.211, 16.625], [10.049, 8.563, 22.601], [3.045, 8.565, 22.594], [8.295, 2.02, 22.216], [3.043, 3.317, 22.587], [9.892, 7.168, 18.276], [5.412, 7.763, 14.938], [10.044, 3.316, 22.592], [4.794, 0.547, 20.828], [10.135, 9.646, 19.002], [10.004, 6.573, 15.277], [6.638, 9.752, 19.004], [3.116, 7.177, 18.841], [4.868, 8.382, 18.487], [3.143, 5.743, 17.394], [4.796, 5.799, 20.823], [9.952, 1.914, 18.818], [6.542, 3.316, 22.582], [1.141, 1.613, 16.999], [3.043, 9.933, 21.12], [6.678, 0.341, 16.838], [3.05, 6.122, 22.64], [6.654, 4.328, 19.02], [8.297, 0.543, 20.832], [10.05, 4.444, 18.904], [3.676, 9.941, 12.551], [1.417, 4.456, 17.011], [3.044, 0.877, 22.643], [3.313, 7.998, 14.171], [1.292, 0.545, 20.833], [4.792, 3.273, 20.628], [6.544, 9.934, 21.12], [4.795, 10.083, 17.353], [6.546, 6.123, 22.639], [1.552, 6.98, 16.791], [8.3, 3.267, 20.63], [8.297, 5.796, 20.828], [10.036, 0.434, 17.437], [4.919, 3.306, 18.472], [4.793, 2.022, 22.212], [4.798, 7.269, 22.218], [10.045, 6.121, 22.644], [10.046, 4.682, 21.116], [6.42, 1.99, 18.036], [1.296, 7.268, 22.222], [4.563, 4.431, 16.923], [6.547, 8.565, 22.592], [2.807, 9.704, 18.892], [4.796, 8.521, 20.636], [6.542, 0.876, 22.64], [1.33, 8.277, 18.477], [8.531, 1.614, 16.709], [8.896, 7.057, 13.743], [9.576, 9.105, 14.002], [3.509, 0.768, 15.283], [4.974, 0.563, 14.124], [8.234, 2.71, 14.846], [5.985, 9.609, 15.167], [8.343, 9.604, 17.004], [1.085, 8.139, 14.824], [7.067, 6.887, 14.558]]}, "structure_after_r2SCAN": {"cell_angstrom": [10.5, 10.5, 28.0], "elements": "O O O Si O O Si O O Si Si Si O O Si Si O Si O Si O Si Si Si O O Si O Si O O O Si Si O O Si O O Si O O Si O O O O O O O O O O Si O Si Si O O Si O O O O O O O O Si O O O O O O O Hf Hf Hf Hf Hf Hf O Hf O Hf O O O O Hf O Hf O O O Hf O O Hf O O O O O O Hf Hf O O O O Hf Hf O O O O O O O O O O Hf O O O O O Hf Hf Hf Hf O Hf O Hf O O O O O Hf O Sc O O Sc Gd O O Gd O", "tags": "1001000010000011101111011111001000101000010000101111001100011000011101012112222121111112122211222211221111112121212121112122212122112222121212211111111111", "positions_angstrom": [[9.531, 1.453, 13.445], [1.394, 6.51, 7.611], [8.62, 4.161, 5.354], [1.214, 7.113, 11.236], [8.257, 10.079, 8.893], [5.277, 7.773, 5.825], [3.845, 8.242, 6.393], [9.301, 0.424, 6.792], [5.319, 8.276, 10.308], [4.896, 7.31, 9.104], [1.675, 0.043, 8.979], [8.517, 4.153, 8.482], [9.757, 8.275, 7.525], [2.667, 0.768, 7.942], [8.335, 10.051, 10.544], [6.766, 2.189, 11.278], [5.374, 1.972, 12.148], [6.628, 7.547, 6.679], [4.289, 5.935, 9.684], [2.416, 0.309, 12.053], [3.969, 2.108, 9.998], [6.425, 7.802, 11.429], [4.367, 3.67, 6.396], [3.786, 8.259, 12.457], [9.743, 10.287, 11.295], [8.961, 5.306, 12.671], [7.95, 5.004, 11.498], [0.439, 7.283, 12.609], [2.022, 5.938, 6.228], [6.277, 7.185, 8.246], [7.789, 8.626, 11.145], [3.202, 4.806, 6.262], [3.911, 0.792, 6.932], [8.727, 9.536, 7.443], [6.465, 2.657, 9.761], [3.847, 7.892, 7.997], [10.023, 10.52, 12.928], [3.892, 2.138, 5.974], [4.679, 3.568, 7.986], [0.535, 7.675, 8.332], [0.061, 2.708, 6.522], [7.459, 3.46, 11.994], [7.195, 4.681, 6.024], [7.486, 8.92, 6.612], [1.434, 8.998, 8.575], [0.747, 5.16, 5.512], [5.6, 8.455, 12.687], [3.81, 9.864, 6.151], [0.259, 7.249, 9.892], [7.388, 0.724, 11.19], [4.688, 7.556, 16.466], [2.745, 1.892, 12.322], [7.202, 4.192, 7.562], [10.064, 4.243, 6.173], [6.827, 6.227, 11.414], [3.593, 5.599, 11.126], [5.148, 2.332, 8.914], [7.341, 6.294, 5.963], [0.371, 0.977, 8.778], [3.946, 2.576, 11.534], [2.082, 0.182, 10.502], [2.702, 7.331, 5.639], [9.688, 4.899, 7.625], [8.979, 2.593, 8.598], [5.714, 4.137, 5.546], [1.985, 5.67, 11.023], [4.045, 4.148, 11.638], [8.393, 4.808, 9.944], [9.943, 1.676, 7.647], [4.188, 6.622, 12.203], [5.21, 1.019, 7.928], [2.477, 8.19, 11.385], [10.354, 1.175, 22.309], [1.201, 10.374, 13.03], [1.429, 9.84, 16.503], [1.605, 3.568, 20.294], [3.357, 4.986, 20.775], [1.604, 2.323, 21.881], [8.61, 7.568, 21.884], [10.508, 5.853, 16.84], [6.856, 4.987, 20.774], [8.565, 3.438, 18.08], [3.556, 2.324, 17.979], [8.484, 8.621, 18.264], [6.849, 7.631, 17.981], [3.176, 0.708, 16.838], [6.673, 1.78, 14.85], [8.616, 8.817, 20.302], [3.324, 4.743, 18.717], [1.606, 6.096, 20.494], [10.357, 10.232, 20.787], [1.608, 8.818, 20.301], [1.626, 3.319, 18.172], [9.022, 4.479, 16.371], [10.36, 8.864, 22.264], [3.356, 8.866, 22.257], [8.606, 2.321, 21.879], [3.354, 3.618, 22.25], [10.185, 7.462, 18.041], [5.636, 7.908, 14.772], [10.355, 3.617, 22.255], [5.105, 0.848, 20.491], [10.436, 9.958, 18.696], [10.128, 6.85, 15.152], [6.972, 10.074, 18.668], [3.378, 7.467, 18.576], [5.141, 8.686, 18.192], [3.396, 6.022, 17.128], [5.108, 6.1, 20.486], [10.267, 2.224, 18.497], [6.853, 3.617, 22.245], [1.449, 1.884, 16.701], [3.354, 10.234, 20.784], [7.002, 0.583, 16.593], [3.361, 6.423, 22.303], [6.952, 4.621, 18.686], [8.608, 0.844, 20.495], [10.356, 4.734, 18.619], [3.794, 10.01, 12.394], [1.697, 4.716, 16.712], [3.355, 1.178, 22.306], [3.47, 8.12, 14.068], [1.604, 0.846, 20.496], [5.103, 3.574, 20.291], [6.855, 10.235, 20.783], [5.085, 10.401, 17.087], [6.857, 6.424, 22.302], [1.778, 7.221, 16.567], [8.612, 3.568, 20.293], [8.608, 6.097, 20.491], [10.333, 0.743, 17.143], [5.218, 3.616, 18.147], [5.104, 2.324, 21.875], [5.109, 7.57, 21.881], [10.356, 6.422, 22.307], [10.357, 4.983, 20.779], [6.7, 2.294, 17.711], [1.608, 7.569, 21.886], [4.82, 4.738, 16.6], [6.858, 8.866, 22.255], [3.108, 9.99, 18.576], [5.107, 8.822, 20.299], [6.853, 1.177, 22.304], [1.607, 8.559, 18.206], [8.802, 1.895, 16.431], [9.031, 7.176, 13.598], [9.588, 9.247, 13.812], [3.734, 0.915, 14.97], [5.275, 0.623, 13.934], [8.463, 3.025, 14.528], [6.312, 9.71, 15.002], [8.692, 9.889, 16.7], [1.23, 8.367, 14.672], [7.197, 6.923, 14.347]]}, "run_times": ["melt and quench of 2 cells with the learned potential PET-MAD, 64 runs (154 atoms): 2,725 to 5,747 s each on 4 vCPUs (AMD EPYC, Intel Xeon).", "r²SCAN relaxation in VASP, 128 runs (154 atoms): 889 to 4,118 s each on 16 vCPUs (AMD EPYC, Intel Xeon).", "HSE06 single point in VASP, 4 runs (154 atoms): 1,072 to 1,148 s each on 16 vCPUs (AMD EPYC, Intel Xeon)."]}